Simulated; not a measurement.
{"stack_from_the_bottom_up": "NiSi(010) | about 7.5 F atoms per nm² | NiSi(010)", "subject": "The electrical resistance and the adhesion of a join that holds foreign atoms, such as an etch, a precursor or the air leaves, as at the floor of a via in a chip's wiring.", "series": ["Conductors on both sides of about 7.5 F atoms per nm² (what changes is the conductor)", "F between two crystals of NiSi(010) (what changes is its amount)", "About 7.5 foreign atoms per nm² between two crystals of NiSi(010) (what changes is their element)"], "method": {"structure": "Plane-wave PAW r²SCAN in our DFT code, at 0 K, with a smooth cutoff centred on 570 eV and no spin–orbit coupling. The slab has 116 atoms and 57 Å², with vacuum beyond it and a dipole correction. Its crystals share one plane lattice, at which each bulk was relaxed along the normal. Each lead's outer planes keep that bulk's spacing, and the upper ones move as one block. The rest was relaxed with 14 k-points in the plane and 0.2 eV of Gaussian smearing, without spin.", "search": "The learned potentials PET-MAD-XS and PET-MAD proposed forms, in 2,205 relaxations and short anneals. Those varied each crystal's translation and twin, the foreign atoms' places, those of a compound's unlike atoms, and the number of each lead's atoms at its face (by whole formula units), which come from or go to its bulk. The first, independent searches ended 0.13, 0.15, 0.22 and 0.22 J/m² over PET-MAD's lowest, and others went on from their forms, so a lower one may well exist. r²SCAN relaxed 12 forms, and the lowest that kept both leads' crystals whole is given, whose start PET-MAD had put 0.03 J/m² over its own. The faces, their orientation and the repeat were chosen, and the foreign atoms were kept at the join and from forming a gas's molecules, so their loss wasn't tried.", "resistance": "Landauer transmission at zero bias between two semi-infinite perfect crystals, from plane-wave PAW DFT in our DFT code, in r²SCAN, PBEsol and LAK (the meta-GGA of Lebeda, Aschebrock and Kümmel), all on one structure. The junction's potential comes from a slab of 212 atoms, with about 15 Å or more of each crystal, k-points that span 38 Å or more, a Gaussian smearing of 0.1 eV and no search for lower electronic states. Each crystal's potential comes from a bulk run of its own. The plane waves fade out smoothly around 570 eV in r²SCAN, 510 eV in PBEsol and 570 eV in LAK. The conductance per area, G, is averaged over the electrons' energies at 300 K, with the atoms at rest, and is summed over 74 inequivalent k-points in r²SCAN, on a fixed mesh of 12×12. With G₁ and G₂ the perfect crystals' ballistic conductances, the specific resistance is 1/G − (1/G₁ + 1/G₂)/2, a formula that takes the arriving electrons' directions to be randomised. 1 fΩ m² is 10⁻¹⁵ Ω m².", "adhesion": "The work of separation is the least that was found for a cut at the join, with the foreign atoms free to take any place on either face, so a fast crack may need more. The leads' atoms only relax after each such move, though that can rebuild a face. None comes from or goes to the bulk on parting, so the faces keep any vacancies of the join. The potentials relaxed 682 partings, and r²SCAN their best 6. Those came from two independent searches, whose works differed by 0.20 J/m² (16.8%). They tried other places for the foreign atoms only in cuts that ran among them or within about a plane of the nearest, though then from any depth, and only relaxed the other cuts. Each half keeps the stack's plane lattice, and was shaken and relaxed by r²SCAN, with no other search for reconstructions. The energies are single points with 30 k-points and 0.15 eV of smearing, extrapolated to none, each with a search for lower electronic states, which tries other magnetic orders in r²SCAN only. PBEsol and RPBE use r²SCAN's structures, scaled evenly to their own mean volume of the two leads."}, "checks_and_errors": {"resistance": "This method missed its lab check. On sharp joins of 27 pairs of elemental metals, the main method differed from the resistances measured in cold, mostly sputtered multilayers by a factor of 1.8 on average, with 16 too high, and several off by over threefold. A magnet counted by a quarter of the sum of its two spins' resistances. Without the 4 pairs that mix most in those samples the mean factor was 1.6. Where two pairs' measurements differ by over 75%, it ordered them rightly 83% of the time. Through a layer of h-BN it was many orders of magnitude under the one measurement, whose transferred sheet may not have been in clean contact. We found no usable measurement for a conducting liner, a residue or a compound's join. As a second code, SIESTA with TBtrans repeated 88 of our smaller junctions in PBEsol, on the same structures and by the same formula. Of those, 53 had a liner or residue, and 81 were drawn at random. It gave no result on 2 more. It hadn't finished 2 more. Our DFT code's whole resistance differed from SIESTA's by a median 1.9%, and by at most 17%.", "adhesion": "Works of adhesion missed our lab check, on 12 similar pairs, nearly all with Cu. Clean cells at 0 K differed from the measurements, most of which were made hot, by 99% of their size on average (10 too high).", "our_tests_of_these_stacks": "In 12 stacks, longer leads with refined k-points moved the resistance by under 4%, but by 9% through graphene. In eight, denser k-points moved the work by under 1%. The structure is far less sure. Nearly tied forms have differed twofold in resistance. In ten such joins a repeat of 1.6 to 2 times the area, with nearly the same amount, changed the resistance by a median 11% and by up to 33%. It changed the work by a median 11% and by up to 43%, except that the weakest join's doubled. Those changes include any misses of the searches. In 12 drawn at random, a search of twice the effort from another seed ended over 0.01 J/m² lower twice and higher twice, by up to 0.09 J/m² (about 4% of a typical work). ", "limits": "A join with foreign atoms is in the lowest form that was found with the conductors' faces free to rearrange, and not as a process would leave it. Leads of one conductor are aligned or twinned, so their clean join has no ordinary grain boundary and little or no resistance, whereas two conductors' has its own. The repeat is too small for wide islands. Semilocal functionals can make an oxide or a halide conduct too well."}, "layers_in_r²SCAN": {"lower NiSi": {"crystal": "MnP type", "axes_of_its_indices_A": [5.1, 3.3, 5.6], "surface_cells": 2, "principal_strains_in_the_plane_percent": [0.0, 0.0], "strain_along_the_normal_percent": 0.0}, "F": {"atoms": {"F": 4}, "atoms_per_nm2": 7.0, "range_of_their_heights_A": 1.91}, "upper NiSi": {"crystal": "MnP type", "axes_of_its_indices_A": [5.1, 3.3, 5.6], "surface_cells": 2, "principal_strains_in_the_plane_percent": [0.0, 0.0], "strain_along_the_normal_percent": 0.0, "least_angle_between_its_closest_rows_and_those_of_the_crystal_below_deg": 0}, "the_conductor's_atoms_at_the_join_beyond_two_perfect_faces": 0}, "resistance": {"by_method": {"r²SCAN": {"specific_resistance_fOhm_m2": 2.27, "conductance_per_fOhm_m2": 0.2462, "perfect_crystal's_ballistic_conductance_per_fOhm_m2": 0.557, "percent_of_channels_reflected": 55.8, "change_in_the_resistance_on_every_other_k_point_percent": -0.4}, "PBEsol": {"specific_resistance_fOhm_m2": 2.13, "conductance_per_fOhm_m2": 0.2576, "perfect_crystal's_ballistic_conductance_per_fOhm_m2": 0.57, "percent_of_channels_reflected": 54.8, "change_in_the_resistance_on_every_other_k_point_percent": -1.7}, "LAK": {"specific_resistance_fOhm_m2": 2.4, "conductance_per_fOhm_m2": 0.2378, "perfect_crystal's_ballistic_conductance_per_fOhm_m2": 0.554, "percent_of_channels_reflected": 57.1, "change_in_the_resistance_on_every_other_k_point_percent": -0.9}}, "range_across_methods_as_percent_of_their_mean": 12.1, "what_it_adds_to_a_via_of_10_by_10_nm_in_r²SCAN_ohm": 22.7}, "adhesion": {"the weakest cut": {"work_of_separation_J_m2": {"r²SCAN": 1.2, "PBEsol": 1.29, "RPBE": 0.54}, "F_atoms_on_each_half": {"lower": 2, "upper": 2}, "outer_layers_of_each_relaxed_half_ending_at_its_face": {"lower": "4 Ni + 4 Si / 4 Si + 3 Ni / 2 F", "upper": "4 Ni + 4 Si / 5 Ni + 4 Si (over 0.7 Å) / 2 F"}, "work_functions_of_the_parted_faces_in_r²SCAN_eV": {"lower half": 5.38, "upper half": 5.45}}}, "other_low_forms": [{"r²SCAN_energy_over_the_given_form_J_m2": 0.033, "the_conductor's_atoms_at_the_join_beyond_two_perfect_faces": -2, "r²SCAN_specific_resistance_fOhm_m2": 2.81}, {"r²SCAN_energy_over_the_given_form_J_m2": 0.077, "the_conductor's_atoms_at_the_join_beyond_two_perfect_faces": 6, "r²SCAN_specific_resistance_fOhm_m2": 1.54}], "with_copper_for_comparison": {"Cu(111) | about 7.5 F atoms per nm² | Cu(111)": {"specific_resistance_fOhm_m2": {"r²SCAN": 1.11, "PBEsol": 1.05, "LAK": 1.14}, "work_of_separation_J_m2": {"r²SCAN": 1.47, "PBEsol": 1.47, "RPBE": 0.62}, "notes": ["On parting, 1 Cu of the leads moved by over 1 Å (up to 2.7), and the work includes whatever that rebuilding gains."]}}, "bonds_and_charges_in_r²SCAN": {"F": {"its_atoms": {"F": {"atoms": 4, "mean_bader_charge_e": -0.9}}, "their_neighbours": {"F-F": {"shortest_A": 2.28}, "F-Si": {"shortest_A": 1.61, "within_2.02_A": {"for_each_atom": 1.0, "mean_A": 1.62}}, "F-Ni": {"shortest_A": 2.03, "within_2.24_A": {"for_each_atom": 0.5, "mean_A": 2.06}}}, "the_leads'_atoms_within_its_range_of_heights": {"Ni": {"atoms": 3, "mean_bader_charge_e": -0.43}, "Si": {"atoms": 4, "mean_bader_charge_e": 0.67}}, "the_leads'_atoms_that_it_touches_beyond_that_range": {"Si": {"atoms": 3, "mean_bader_charge_e": 1.29}, "Ni": {"atoms": 1, "mean_bader_charge_e": -0.42}}}, "the leads' deeper relaxed planes": {"lower NiSi": {"Si": {"atoms": 12, "mean_bader_charge_e": 0.53}, "Ni": {"atoms": 12, "mean_bader_charge_e": -0.53}}, "upper NiSi": {"Ni": {"atoms": 12, "mean_bader_charge_e": -0.54}, "Si": {"atoms": 10, "mean_bader_charge_e": 0.57}}}, "net_bader_charge_e_per_nm2": {"F": -6.3}}, "notes": ["From the bottom up, the repeat's layers of atoms around the F are 4 Ni + 4 Si / 4 Ni + 4 Si / 4 F + 4 Ni + 4 Si (over 2.3 Å) / 4 Ni + 4 Si / 4 Ni + 4 Si, with 1.6, 2.2, 2.1 and 1.6 Å between their mean heights. The plane there that the fewest bonds between the leads' atoms cross has 40% as many as in the lower crystal, counting a bond as fading from 2.33 to 2.6 Å."], "structure": {"about": "The relaxed slab. Its first 24 atoms and its next 24 are perfect crystal, which the lower and the upper lead continue.", "cell_A": [[7.5598, 0.0, 0.0], [0.6485, 7.5319, 0.0], [0.0, 0.0, 38.0]], "atoms_A": [["Si", 5.683, 3.922, 9.844], ["Si", 1.579, 0.156, 9.844], ["Si", 6.043, 0.783, 9.844], ["Si", 2.587, 4.549, 9.844], ["Ni", 2.607, 2.285, 9.844], ["Ni", 6.711, 6.051, 9.844], ["Ni", 4.481, 7.474, 9.844], ["Ni", 0.377, 3.708, 9.844], ["Si", 4.123, 1.502, 8.172], ["Si", 0.668, 5.268, 8.172], ["Si", 5.131, 5.896, 8.172], ["Si", 1.027, 2.13, 8.172], ["Ni", 6.333, 2.343, 8.172], ["Ni", 2.878, 6.109, 8.172], ["Ni", 0.0, 0.0, 8.172], ["Ni", 4.104, 3.766, 8.172], ["Si", 5.683, 3.922, 6.5], ["Si", 1.579, 0.156, 6.5], ["Si", 6.043, 0.783, 6.5], ["Si", 2.587, 4.549, 6.5], ["Ni", 2.607, 2.285, 6.5], ["Ni", 6.711, 6.051, 6.5], ["Ni", 4.481, 7.474, 6.5], ["Ni", 0.377, 3.708, 6.5], ["Ni", 2.446, 3.737, 25.748], ["Ni", 6.55, 7.503, 25.748], ["Ni", 1.219, 6.08, 25.748], ["Ni", 4.675, 2.314, 25.748], ["Si", 6.929, 2.101, 25.748], ["Si", 3.473, 5.867, 25.748], ["Si", 6.569, 5.239, 25.748], ["Si", 2.465, 1.473, 25.748], ["Ni", 6.279, 3.679, 27.42], ["Ni", 2.823, 7.445, 27.42], ["Ni", 5.052, 6.022, 27.42], ["Ni", 0.948, 2.256, 27.42], ["Si", 0.929, 4.52, 27.42], ["Si", 4.385, 0.754, 27.42], ["Si", 7.481, 0.127, 27.42], ["Si", 4.025, 3.893, 27.42], ["Ni", 2.446, 3.737, 29.091], ["Ni", 6.55, 7.503, 29.091], ["Ni", 1.219, 6.08, 29.091], ["Ni", 4.675, 2.314, 29.091], ["Si", 6.929, 2.101, 29.091], ["Si", 3.473, 5.867, 29.091], ["Si", 6.569, 5.239, 29.091], ["Si", 2.465, 1.473, 29.091], ["Si", 5.703, 3.897, 16.443], ["Si", 1.641, 0.204, 16.311], ["Si", 6.041, 0.759, 16.554], ["Si", 2.598, 4.497, 16.484], ["Ni", 2.581, 2.237, 16.647], ["Ni", 6.654, 5.979, 16.485], ["Ni", 4.475, 7.492, 16.496], ["Ni", 0.451, 3.657, 16.545], ["Si", 4.154, 1.5, 14.862], ["Si", 0.648, 5.291, 14.957], ["Si", 5.133, 5.89, 14.863], ["Si", 1.04, 2.172, 14.878], ["Ni", 6.337, 2.338, 14.827], ["Ni", 2.884, 6.099, 14.831], ["Ni", 7.542, 0.021, 14.785], ["Ni", 4.086, 3.748, 14.808], ["Si", 5.696, 3.927, 13.176], ["Si", 1.586, 0.171, 13.169], ["Si", 6.017, 0.782, 13.162], ["Si", 2.57, 4.541, 13.178], ["Ni", 2.609, 2.274, 13.181], ["Ni", 6.713, 6.042, 13.178], ["Ni", 4.482, 7.462, 13.169], ["Ni", 0.387, 3.723, 13.215], ["Si", 4.124, 1.5, 11.508], ["Si", 0.666, 5.263, 11.519], ["Si", 5.134, 5.892, 11.509], ["Si", 1.024, 2.139, 11.518], ["Ni", 6.332, 2.35, 11.51], ["Ni", 2.875, 6.108, 11.518], ["Ni", -0.002, 0.002, 11.519], ["Ni", 4.101, 3.767, 11.517], ["Ni", 6.363, 2.543, 18.134], ["Ni", 4.044, 3.762, 18.114], ["Ni", 2.935, 2.256, 19.959], ["Si", 4.236, 1.535, 18.249], ["Si", 6.036, 4.782, 18.821], ["Si", 1.076, 2.453, 18.52], ["Ni", 6.354, 3.699, 20.843], ["Ni", 2.881, 7.496, 20.974], ["Ni", 5.177, 5.969, 20.83], ["Ni", 0.819, 2.22, 20.836], ["Si", 0.904, 4.456, 20.841], ["Si", 4.428, 0.645, 20.635], ["Si", 7.557, 0.164, 21.019], ["Si", 4.146, 3.976, 20.591], ["Ni", 2.485, 3.77, 22.322], ["Ni", 6.512, 7.515, 22.485], ["Ni", 1.259, 6.054, 22.441], ["Ni", 4.629, 2.331, 22.298], ["Si", 6.847, 2.097, 22.441], ["Si", 3.53, 5.837, 22.37], ["Si", 6.604, 5.262, 22.451], ["Si", 2.463, 1.532, 22.423], ["Ni", 6.279, 3.68, 24.092], ["Ni", 2.835, 7.443, 24.08], ["Ni", 5.051, 6.025, 24.097], ["Ni", 0.948, 2.247, 24.072], ["Si", 0.959, 4.498, 24.084], ["Si", 4.36, 0.796, 24.059], ["Si", 7.488, 0.129, 24.097], ["Si", 4.023, 3.878, 24.055], ["F", 2.878, 6.562, 19.176], ["F", 7.738, 7.271, 19.53], ["F", 1.423, 7.382, 17.617], ["F", 1.192, 4.991, 19.339], ["Si", 3.988, 6.004, 18.115], ["Ni", 5.858, 7.077, 18.626]]}, "run_times": ["r²SCAN relaxation of a bulk crystal, in our DFT code (8 atoms): 63 s on 16 vCPUs (Intel Xeon).", "r²SCAN relaxation of the bulk crystals on their common plane lattice, in our DFT code (8 atoms): 58 s on 16 vCPUs (AMD EPYC).", "search for the stack's forms with the learned potentials PET-MAD-XS and PET-MAD, 10 runs (114 to 122 atoms): 1,215 to 4,022 s each on 16 vCPUs (AMD EPYC).", "r²SCAN relaxation of the stack, in our DFT code, 12 runs (112 to 122 atoms): 16 to 32 s each on one H200.", "r²SCAN single point of a strained bulk crystal, in our DFT code (8 atoms): 48 s on 16 vCPUs (AMD EPYC).", "r²SCAN single point, in our DFT code, 5 runs (51 to 122 atoms): 24 to 60 s each on one H200.", "search for the weakest cut with the learned potentials PET-MAD-XS and PET-MAD, 2 runs (116 atoms): 218 to 297 s each on 16 vCPUs (AMD EPYC).", "r²SCAN relaxation of one of the parted halves, in our DFT code, 12 runs (50 to 66 atoms): 9 to 16 s each on one H200.", "PBEsol relaxation of a bulk crystal, in our DFT code (8 atoms): 20 s on 16 vCPUs (AMD EPYC).", "PBEsol single point, in our DFT code, 3 runs (51 to 116 atoms): 14 to 25 s each on one H200.", "RPBE relaxation of a bulk crystal, in our DFT code (8 atoms): 17 s on 16 vCPUs (AMD EPYC).", "RPBE single point, in our DFT code, 3 runs (51 to 116 atoms): 15 to 26 s each on one H200.", "r²SCAN transmission in our DFT code, 3 runs (210 to 218 atoms): 93 to 111 s each on one H200.", "PBEsol transmission in our DFT code (212 atoms): 56 s on one H200.", "LAK transmission in our DFT code (212 atoms): 101 s on one H200."]}